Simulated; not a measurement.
{"formula": "CaAgScS3", "space_group": "P2_1/m", "property": "point defect", "of": {"defect": "La on Ca's site"}, "method": {"name": "r²SCAN supercell at one k-point, searched from several starting structures in PBEsol, corrected for its size, and set against HSE06's band edges", "program": "VASP 6.6.1, with our DFT code for the band edges and the permittivity, and pydefect 0.10.1 for the correction"}, "notes": ["Charges from +1 to −1 were calculated, in a supercell of 48 atoms whose images lie 10.0 Å apart. There, at one mean-value k-point, away from Γ, VASP relaxed ten defect structures with PBEsol, and then, with r²SCAN, the best at each charge that the defect held. A relaxation stops, often at its first step in the second functional, once it is predicted to gain under 4 meV more in the first or 8 meV in the second, and that gain is counted. One that runs out of steps may have up to 50 meV left. The size correction (after Kumagai and Oba) uses a static permittivity of 16 to 30 by axis.", "Only the nearest neighbours are listed, so longer bonds may be left out.", "The remaining notes are on the crystal's structure and ground state.", "r²SCAN puts Cu's and Ag's filled d levels too high, so such a compound's gap is typically 0.6 to 1.1 eV too narrow, and can close."], "caution": "Some of these results are doubtful; see the notes after them.", "values": {"host_band_gap_eV": 1.56, "stable_charges": [1, 0], "transition_levels": [{"charges": "+1/0", "above_valence_band_eV": 1.54, "below_conduction_band_eV": 0.02, "kind": "shallow donor"}], "formation_energy_with_fermi_level_at_valence_band_top_eV": {"+1": -0.53, "0": 1.01}, "formation_energy_with_fermi_level_in_mid_gap_eV": 0.25, "growth_for_these_energies": {"favours_the_defect": "most", "chemical_potentials_from_elements_at_0_K_eV": {"La": -5.88, "Ca": -4.55}, "in_equilibrium_with": ["the phases into which the crystal would decompose, in its place", "elemental Ag", "solid CaS from the Materials Project", "solid AgScS₂ from the Materials Project", "solid LaScS₃ from the Materials Project"]}}, "structure": {"cell": {"a": 7.275, "b": 3.821, "c": 9.247, "beta": 106.5}, "sites": [["Ag", "2e", 0.112, 0.25, 0.0909], ["Ca", "2e", 0.26, 0.25, 0.7899], ["Sc", "2e", 0.6886, 0.25, 0.6536], ["S", "2e", 0.0659, 0.25, 0.3445], ["S", "2e", 0.567, 0.25, 0.3654], ["S", "2e", 0.6905, 0.25, 0.9583]], "relaxed_in": "r²SCAN", "starting_structure": "a calculated one from the Open Quantum Materials Database"}, "ground_state": {"method": "r²SCAN", "program": "our DFT code", "energy_above_hull_meV_per_atom": 80, "magnetic_order": "none"}, "notes_on_the_results": {"notes": ["Aligned by the mean electrostatic potential, HSE06's valence-band top lies 0.38 eV below r²SCAN's, and its conduction-band bottom 0.25 eV above r²SCAN's, whose gap is 0.93 eV with the supercell's settings. Unless it is said below, a deep level stays put while those edges move, so its depth changes by that edge's shift.", "The level (+1/0) is shallow: no deeper state of its electron was found by a search that began in PBEsol, and a hydrogen-like model with a calculated band mass of 0.58 free-electron masses binds it by roughly 0.018 eV.", "At a charge of +1, it has 7 S at 2.91 to 3.09 Å and 1 Ag at 3.30 Å, where Ca had 7 S at 2.89 to 3.08 Å and 1 Ag at 3.26 Å.", "These energies put the crystal 80 meV per atom above its competing phases of other formulas, so it is taken as level with them, which narrows the chemical potentials' range or fixes them.", "Where La has a partly filled d or f shell, its levels are less sure, since r²SCAN misplaces such a shell. At a charge of −1 the extra electrons spread widely from each of the search's usual starting structures that settled in PBEsol, whose conduction band lies too low. So four distorted starting structures were relaxed again at a k-point where that band lies 0.39 eV higher. None gave a settled structure with those electrons localised in the gap. A DX centre isn't ruled out.", "With the Fermi level less than 0.53 eV above the valence-band top its energy is below zero, so it would form until it had pushed the Fermi level back. No growth is in equilibrium with so unstable a crystal. Its own atoms' chemical potentials are on average 0.08 eV higher than those that are used, and one element's may be many times that, which would shift the formation energies, but not the levels."], "on_the_method": {"known_error": "Twenty donors' levels were 0.15 eV from measured ones on average, but the seven deeper than 0.1 eV were 0.4 off and the worst 1.4; formation energies were 0.5 eV off for Schottky and Frenkel pairs, nearly all in halides, and a like calculation of neutral oxygen vacancies was 0.8 eV off."}}, "run_times": {"this_property": ["Our DFT code, r²SCAN single point (12 atoms, 36 k-points): 8 s on 4 vCPUs (AMD EPYC).", "Our DFT code, HSE06 single point with band energies (12 atoms, 70 k-points, bands at 2 k-points): 2.1 min on 16 vCPUs (AMD EPYC).", "Our DFT code, r²SCAN single point with band energies (12 atoms, 80 k-points, bands at 4 k-points): 8 s on 4 vCPUs (AMD EPYC).", "Our DFT code, r²SCAN DFPT Γ-point phonons, permittivity and Born charges with their ground state (12 atoms, 96 k-points, further k-points of its own for the field's response): 1.7 min on 16 vCPUs (AMD EPYC).", "pydefect, finite-size charge corrections, 9 runs: 2 to 3 s each on 4 vCPUs (AMD EPYC), summing to 23 s.", "Its runs, timed or not, include those on the perfect crystal, and any on an element, but not those behind its hull of competing phases."]}}